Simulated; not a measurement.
{"formula": "Er3Cu3Sb4", "space_group": "I-43d", "property": "band gap", "method": {"name": "HSE06, without phonons or spin–orbit coupling, but for the values that name the coupling", "program": "our DFT code", "known_error": "In our tests on 80 compounds of Cu or Ag, HSE06 missed the measured gap by 0.35 eV on average, and was usually too narrow."}, "notes": ["HSE06's band edges were sought on its k-mesh, at points where the ground state's bands lie at or near their edges, and where its own levels pointed to a narrower gap. So a place that symmetry doesn't fix is usually taken from those bands, and is only rough.", "Real 4f levels can lie within the gap, and absorb light below it.", "Coordinates of k are in the reciprocal axes of the conventional cell.", "The remaining notes are on the crystal's structure and ground state.", "Er is calculated as trivalent, with its 4f electrons held in the core, so their moment and levels are left out. Its PAW file is pslibrary's, regenerated with an added f projector that was set by agreement with VASP.", "The ground state's values with spin–orbit coupling are our DFT code's without it, plus the changes that VASP finds in r²SCAN, since our DFT code can't add it with our PAW files that hold 4f electrons in the core."], "caution": "The crystal's structure or ground state is in some doubt; see the notes after the results.", "values": {"band_gap_eV": 0.66, "gap_type": "indirect", "valence_top_at": "near k = (0.23, 0.02, 0)", "conduction_bottom_at": "Γ", "least_direct_gap_eV": 0.73, "least_direct_gap_at": "Γ", "band_gap_with_spin_orbit_eV": 0.55, "least_direct_gap_with_spin_orbit_eV": 0.65}, "structure": {"cell": {"a": 9.489}, "sites": [["Er", "12a", 0.375, 0, 0.25], ["Cu", "12b", 0.875, 0, 0.25], ["Sb", "16c", 0.0788, 0.0788, 0.0788]], "relaxed_in": "r²SCAN", "starting_structure": "a calculated one from the Materials Project"}, "ground_state": {"method": "r²SCAN", "program": "our DFT code", "energy_above_hull_meV_per_atom": 0, "band_gap_eV": 0.47, "band_gap_with_spin_orbit_eV": 0.36, "magnetic_order_without_4f_moments": "none"}, "notes_on_the_results": {"notes": ["At their nearest, the two edges' k-points lie 0.15 Å⁻¹ apart.", "The gap with spin–orbit coupling is HSE06's, less the 0.11 eV that the coupling takes from the gap in VASP's r²SCAN on this structure. That is only an estimate, and may be too wide, since VASP's band edges weren't searched for. The least direct gap with it is estimated in the same way. The coupling can't be added in our DFT code, since our PAW files with 4f electrons in the core are only scalar-relativistic.", "The remaining notes are on the crystal's structure and ground state.", "The ground state's band edges weren't searched for again with spin–orbit coupling, so its gap with that may be too wide."]}, "run_times": {"this_property": ["Our DFT code, HSE06 single point with band energies (20 atoms, 32 k-points, bands at 1 k-point): 2.2 min on 16 vCPUs (AMD EPYC)."]}}